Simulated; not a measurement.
{"formula": "AuGeSb", "space_group": "C2", "property": "optical response and colour of a metal", "method": {"name": "r²SCAN+rVV10", "program": "dft", "known_error": "In our tests on 21 metals, its reflectance near 633 nm missed the measured one by 4 percentage points in the median, but by 19 to 28 in copper, TiN and AuAl₂, and in an earlier test by 38 in VN."}, "notes": ["The spectrum is that of independent particles, without local fields or spin–orbit coupling. The free electrons' damping isn't calculated, but taken as 0.1 eV. The transitions between bands are smeared by 0.1 eV, and their lifetimes, which would smooth peaks and dips, are left out.", "A reflectance is a flat surface's at normal incidence, and the colour is that of its mirror reflection in daylight. They and ε are means over polarisations. The film is free-standing and has that mean ε, and the sunlight is AM1.5G. The sphere is far smaller than the wavelength, and a value for a range is a mean over photon energy.", "r²SCAN+rVV10 puts the filled d bands of Au too high, so any transitions from them begin too low, in a true metal by some tenths of an eV."], "caution": "Some of these results are doubtful; see the notes after them.", "values": {"unscreened_plasma_energy_of_free_electrons_eV": null, "polarisation_of_plasmon_and_onset": "none, as they are those of the mean ε", "lowest_plasmon_eV": null, "interband_onset_eV": null, "reflectance_percent": {"450 nm": 60, "550 nm": 57, "633 nm": 58, "650 nm": 58}, "permittivity_at_633_nm": {"ε1": 20, "ε2": 39}, "interband_ε2": {"0.5 eV": 11, "0.75 eV": 16, "1 eV": 16, "1.25 eV": 15, "1.5 eV": 17, "2 eV": 39, "3 eV": 21, "5 eV": 8.2}, "colour_CIELAB": {"L*": 81, "a*": 1, "b*": -1, "C*": 2}, "sunlight_absorbed_by_an_opaque_piece_percent": 46, "daylight_through_a_10_nm_film_percent": 12, "width_of_hyperbolic_range_eV": 0.0, "absorption_of_a_small_sphere_in_water_um2_per_um3": {"400 to 700 nm": 7.7, "700 to 1350 nm": 1.7}, "mean_interband_ε2_from_800_to_2500_nm": 15}, "structure": {"cell": {"a": 7.519, "b": 6.579, "c": 6.629, "beta": 117.12}, "sites": [["Au", "4c", 0.2473, 0, 0.2657], ["Ge", "4c", 0.1841, 0.8504, 0.5726], ["Sb", "4c", 0.2107, 0.6232, 0.0974]], "relaxed_in": "r²SCAN+rVV10", "starting_structure": "a guess, made by putting other elements into another crystal's structure, and relaxing or resizing it with learned potentials"}, "ground_state": {"method": "r²SCAN+rVV10", "program": "dft", "energy_above_hull_meV_per_atom": 7, "magnetic_order": "none"}, "notes_on_the_results": {"notes": ["In this method it is a semimetal, whose few free carriers depend on how the Fermi level is smeared. Their plasma energy comes out about 0.8 eV (1.0 at 8° from c, 0.8 along b and 0.4 nearly perpendicular to the bc plane), which is too rough to count as a value, and the plasmon gets none either.", "Up to 8 eV, the mean ε₂ of the transitions between bands has a local peak of 39 at 2.0 eV. It is already over 1 at 0.3 eV, the lowest energy that is looked at, so no onset is given.", "At 633 nm, by axis, ε is 17 + 45i along b, 19 + 17i at 16° from a and 24 + 54i at 12° from c. Depending on the polarisation, the reflectance runs from 48 to 65%, a contrast of 17 points.", "The absorption of a small sphere of it in water has no strong, clear peak between 0.5 and 5 eV, but rises to 65 μm² per μm³ by 5 eV. The sphere's plasmon needs ε₁ near −3.5 and a small ε₂.", "From 2.19 eV to 3.46 eV, ε₁ is negative for one polarisation and positive for another. But to count as hyperbolic it has to be larger in size than ε₂ in both, and no such range is 0.05 eV wide. Within that stretch it comes nearest at 2.91 eV, where ε is −10 + 23i at 7° from c and 9.2 + 21i nearly perpendicular to the bc plane.", "The remaining notes are on the crystal's structure and ground state.", "The ground state's bands, in r²SCAN+rVV10, touch or overlap only slightly, and that functional can close a real gap."]}, "run_times": {"this_property": ["r²SCAN+rVV10 single point with independent-particle optics (6 atoms, 420 k-points, 90 bands, k·p interpolation between the k-points): 1.7 min on 4 vCPUs (AMD EPYC)."]}}